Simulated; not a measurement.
{"kind": "the pinning of a ferroelectric domain wall by a point defect", "material": "BaTiO₃", "phase": "the tetragonal perovskite (P4mm), whose non-polar parent is cubic", "condition": "a bulk crystal with a and b held at SrTiO₃'s measured lattice constant (doi:10.1007/s002690000103) and c relaxed, as in an epitaxial film", "wall": "180° wall on (100)", "defect": "a vacancy of O, with a charge of +2", "site": "at (0.5, 0, 0.5) of the non-polar parent's cell", "method": "Plane-wave PAW DFT at 0 K, with no applied field and no zero-point energy, in our DFT code, whose builds are named with the runs below. The main method is r²SCAN+rVV10, on whose forces the structures were relaxed. The periodic cell has 180 sites and two walls, and is 35 Å long. Its vectors are held at the clean cell's, midway through a step. The defect repeats every 7.8 Å along the wall, one to 65 Å², and every energy is for that area. A uniform background balances its charge, with no correction. Its images make a charged sheet, whose field can attract a wall that is more polarisable than a domain. One wall was put at 4 places, 3.9 Å apart. At each, the defect began on its own site, wherever the switching had carried that, and its diffusion wasn't searched. Deep in a domain the defect lies 9.7 Å or more from either wall. Each time DFT relaxed it, the learned potential PET-MAD then relaxed 11 shaken copies, and DFT tried the lowest other forms that it found, and those from the wall's other places, if any. A wall's stated distance leaves out any slide or lean of under a fifth of a step. At its lowest place, the host's moves and any empty site count from a clean cell whose wall lies only about there, which can shift them by 0.1 Å or more. A climbing elastic band joins each place to the next. It began on the clean wall's path, and on another too where PET-MAD found a lower one from other orders of the moving rows. The wall was held flat, so that all the rows of atoms in one plane reverse together, and PET-MAD proposed the band's steps. A wall that moves row by row meets lower barriers. The values in r²SCAN, PBEsol, LDA and HSE06 are single points on the main method's structures, which tend to agree better than separate relaxations would. In one test such points' barriers in the LDA and HSE06 changed by 15 mJ/m² with the cell's length, or about a fifth of a typical 180° wall's. Our DFT code's energies are on a shifted 3×3×1 k-mesh, where the relaxations and the images of the bands had 2×2×1, at a cutoff of 540 eV (510 in HSE06). Its search for lower electronic states was on for each of those points, which were closed shells, without spin.", "numerical_checks": "For 55 cases in AlN, GaN and ZnO, a cell of 1.5 or 2 times the area, with longer columns, changed 54 bindings by 0.012 eV on average (7% of their mean size, and 0.15 eV at most, though some under 0.04 eV rose by half or more), and one by 0.22 eV, or 46% (GaN's N vacancy with a charge of +3, which took another form in the wider cell). But the barrier through the defect, less the clean wall's, fell in 46 of the 47 that have one, on average by about 100% of its mean size, and in nine enough to change its sign. For three defects in PbTiO₃, at 2.25 times the area, those two changes were 27% and 87%. For six at HfO₂'s Pbca wall, at twice the area, they were 7% and 104%, and for a charged vacancy the second changed sign. At another of HfO₂'s (010) walls three bindings fell by 8 to 38%, most for a charged vacancy that had held the wall partway through a step. So barriers, and such bindings, hold only for the cell that is named. Other walls of fluorites, and the niobates, hadn't been compared so. In 16 cases VASP's bindings on the same structures differed by 4% on average. Three times as many shaken copies changed none of 15 defects in AlN, HfO₂ and PbTiO₃ by over 1 meV, but shakes can miss a lower form altogether. Only fluorites can have had such starts, and the method says if they did. ", "series": ["The 180° wall on (100), in BaTiO₃, a bulk crystal with a and b held at SrTiO₃'s measured lattice constant (doi:10.1007/s002690000103) and c relaxed, as in an epitaxial film, with a defect at (0.5, 0, 0.5) of the non-polar parent's cell, in a supercell of 180 sites, changing the defect"], "lab_check": "No measured barrier or binding energy was found, nor any directly measured wall energy, so those are unchecked. The check on walls' widths was missed. In the main method PbTiO₃'s 90° wall has a width 2ξ of 3.5 Å, against 10 to 15 Å imaged at room temperature (65 to 77% less), and its energy of 70 mJ/m² is 40% above an estimate from those images (both as quoted in arXiv:cond-mat/0109257). Its 180° wall on SrTiO₃'s lattice goes from −90% to +90% in 1.4 cells, against 2 to 3 (arXiv:2209.01912). BaTiO₃'s 90° wall couldn't be compared, since its unstrained tetragonal phase is unstable at 0 K. PbTiO₃'s c/a is 1.086 in the main method and 1.167 in plain r²SCAN, against 1.064 at room temperature (2 and 10% more; doi:10.1107/S2052520616005114). Fe paired with an oxygen vacancy pins walls more than Nb does, as the hardening of PZT suggests (PMC5458888).", "frame": "The wall lies in the xy plane, with the domain A above it and B below, and a step moves it upwards, so that B grows. From the non-polar parent, A's cations are shifted against its anions towards +x, and B's towards −x, and at a 90° wall both towards +z as well. A row is a line of atoms along x.", "meanings": "The binding energy is how far the lowest of the wall's places lies below the defect deep in the domain that it prefers. It's about zero or negative for a defect that repels the wall. The highest climb is the largest rise from any place to a later one as the wall passes, where steps beyond those calculated are taken to have the clean barrier.", "binding_energy_eV": {"r²SCAN+rVV10": 0.003, "r²SCAN": 0.003, "PBEsol": 0.005, "LDA": 0.006, "HSE06": 0.002}, "energy_deep_in_B_less_that_deep_in_A_eV": {"r²SCAN+rVV10": 0.0, "r²SCAN": 0.0, "PBEsol": -0.001, "LDA": -0.001, "HSE06": -0.001}, "clean_wall's_barrier_eV": {"r²SCAN+rVV10": 0.321, "r²SCAN": 0.337, "PBEsol": 0.335, "LDA": 0.378, "HSE06": 0.435}, "barrier_of_the_step_through_the_defect_upwards_and_downwards_eV": {"r²SCAN+rVV10": [0.298, 0.298], "r²SCAN": [0.314, 0.314], "PBEsol": [0.324, 0.324], "LDA": [0.364, 0.364], "HSE06": [0.409, 0.409]}, "highest_climb_to_pass_the_defect_upwards_and_downwards_eV": {"r²SCAN+rVV10": [0.324, 0.324], "r²SCAN": [0.34, 0.34], "PBEsol": [0.34, 0.341], "LDA": [0.384, 0.384], "HSE06": [0.437, 0.438]}, "agreement": "Every method puts the defect's binding energy to the wall within 0.02 of zero. The methods agree on the sign of the barrier of the step through the defect, as the mean of its two directions, less the clean wall's, and span 58% of the largest value. Every method puts the highest climb to pass the defect, in the harder direction, less the clean wall's barrier within 0.02 of zero.", "as_the_wall_passes": {"states": ["defect deep in A", "wall 5.8 Å below the defect", "top of band 1", "wall 1.9 Å below the defect", "top of band 2", "wall 1.9 Å above the defect", "top of band 3", "wall 5.8 Å above the defect", "defect deep in B"], "energies_eV": {"r²SCAN+rVV10": [0.0, -0.003, 0.286, -0.003, 0.294, -0.003, 0.285, -0.003, 0.0], "r²SCAN": [0.0, -0.003, 0.3, -0.003, 0.311, -0.003, 0.3, -0.003, 0.0], "PBEsol": [0.0, -0.003, 0.298, -0.006, 0.318, -0.006, 0.298, -0.003, -0.001], "LDA": [0.0, -0.003, 0.339, -0.006, 0.358, -0.006, 0.338, -0.003, -0.001], "HSE06": [0.0, -0.003, 0.391, -0.002, 0.407, -0.002, 0.39, -0.002, -0.001]}}, "in_r²SCAN+rVV10": {"clean_wall_energy_mJ_per_m2": 18, "single_domain": {"lattice_Å": {"a": 3.905, "c": 4.159}, "tensile_stress_GPa": {"a": -4.9, "c": 0.0}, "change_of_polarisation_as_the_wall_passes_by_Berry_phases_µC_per_cm2": 86.8}, "deep_in_A": {"a vacancy of O": {"distances_of_the_nearest_counter_ions_from_the_empty_site_Å": [2.09, 2.09, 2.91, 2.91, 2.98, 2.98]}, "furthest_move_of_a_host_atom": "O, by 0.23 Å"}, "deep_in_B": {"a vacancy of O": {"distances_of_the_nearest_counter_ions_from_the_empty_site_Å": [2.09, 2.1, 2.91, 2.91, 2.97, 2.98]}, "furthest_move_of_a_host_atom": "O, by 0.23 Å"}, "at_the_lowest_of_the_wall's_places": {"a vacancy of O": {"distances_of_the_nearest_counter_ions_from_the_empty_site_Å": [2.1, 2.1, 2.89, 2.92, 2.96, 3.0]}, "furthest_move_of_a_host_atom": "O, by 0.24 Å"}}, "from_the_last_filled_level_to_the_first_empty_one_on_the_k-mesh_deep_in_A_deep_in_B_and_at_the_lowest_place_eV": {"r²SCAN+rVV10": [2.45, 2.45, 2.44], "HSE06": [3.49, 3.49, 3.48], "with_the_walls_and_no_defect": {"r²SCAN+rVV10": 2.52, "HSE06": 3.63}}, "structure_in_r²SCAN+rVV10": {"about": "The atoms within 3.9 Å of the defect at the lowest of the wall's places, in Å from it.", "atoms": ["Ti 0.162 -2.090 0.004", "Ti 0.163 2.091 0.005", "O 0.007 -1.748 -1.829", "O 0.007 1.750 -1.829", "O -0.027 -1.762 1.844", "O -0.027 1.763 1.844", "O 1.972 -1.885 0.008", "O 1.972 1.886 0.008", "O -2.079 -1.907 0.006", "O -2.079 1.908 0.006", "Ba -2.061 0.000 2.031", "Ba -2.096 0.001 -2.029", "Ba 2.191 0.001 -1.991", "Ba 2.232 0.000 1.998"]}, "run_times": ["r²SCAN+rVV10 relaxation of the unit cell in our DFT code, with starts or steps proposed by the learned potential PET-MAD, and its Berry phases, 2 runs (5 atoms): 30 to 33 s each on 8 vCPUs (AMD EPYC).", "r²SCAN+rVV10 relaxations and elastic bands of a clean wall in our DFT code, with starts or steps proposed by the learned potential PET-MAD (45 atoms): 736 s on 8 vCPUs (AMD EPYC).", "r²SCAN+rVV10 single points in our DFT code, with a search for lower electronic states (45 atoms): 212 s on 8 vCPUs (AMD EPYC).", "r²SCAN+rVV10 relaxations and elastic bands of the clean wall in the defect's cell, in our DFT code, with starts or steps proposed by the learned potential PET-MAD (180 atoms): 3,442 s on 16 vCPUs (AMD EPYC).", "r²SCAN+rVV10 relaxations of the defect with the wall at one place, in our DFT code, with starts or steps proposed by the learned potential PET-MAD, 6 runs (179 atoms): 340 to 492 s each on 16 vCPUs (AMD EPYC, Intel Xeon).", "r²SCAN+rVV10 relaxations in our DFT code, where the defect's forms at the wall's places differed, from each other's: 7 s on 16 vCPUs (AMD EPYC).", "r²SCAN+rVV10 elastic bands of one step of the wall, in our DFT code, with starts or steps proposed by the learned potential PET-MAD, 3 runs (179 atoms): 1,249 to 1,794 s each on 16 vCPUs (AMD EPYC).", "r²SCAN+rVV10 single points in our DFT code, with a search for lower electronic states, 2 runs (179 to 180 atoms): 2,652 to 3,712 s each on 16 vCPUs (AMD EPYC 9755, Intel Xeon).", "r²SCAN single points in our DFT code, with a search for lower electronic states, 2 runs (179 to 180 atoms): 2,576 to 4,382 s each on 16 vCPUs (Intel Xeon, Intel Xeon 6975P-C).", "PBEsol single points in our DFT code, with a search for lower electronic states, 2 runs (179 to 180 atoms): 1,127 to 1,389 s each on 16 vCPUs (Intel Xeon, Intel Xeon Platinum 8488C).", "LDA single points in our DFT code, with a search for lower electronic states, 2 runs (179 to 180 atoms): 327 to 1,268 s each on 16 vCPUs (AMD EPYC, Intel Xeon Platinum 8488C).", "HSE06 single points in our DFT code, with a search for lower electronic states, 2 runs (179 to 180 atoms): 205 to 361 s each on one H100."]}